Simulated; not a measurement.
{"formula": "La2YGa4", "space_group": "Immm", "property": "plasma frequency and Fermi velocity", "method": {"name": "r²SCAN", "program": "The DFT code and BoltzTraP2 26.3.1", "known_error": "In our tests on 28 metals, its plasma frequencies missed the measured ones by 13% in the median and were mostly too high, most of all in the magnets Fe and FeSn, at 1.7 and 2.6 times the measured."}, "notes": ["BoltzTraP2 interpolated the bands from 554 irreducible k-points. The sums over the Fermi surface are at 300 K, without spin–orbit coupling. The plasma frequency is Drude's, unscreened. All electrons are taken to have one mean free path λ, which isn't calculated. Correlations that make electrons heavier are left out.", "These are the figures of the magnetic order that is given, and can change much with that order."], "caution": "The crystal's structure or ground state is in some doubt; see the notes after the results.", "structure": {"cell": {"a": 4.197, "b": 4.365, "c": 19.144}, "sites": [["La", "4i", 0, 0, 0.1851], ["Y", "2b", 0, 0.5, 0.5], ["Ga", "4i", 0, 0, 0.366], ["Ga", "4j", 0.5, 0, 0.4371]], "relaxed_in": "r²SCAN", "starting_structure": "a calculated one from the Alexandria database"}, "values": {"plasma_frequency_eV": 2.69, "rms_fermi_velocity_1e5_m_per_s": 3.1, "resistivity_times_mean_free_path_1e-16_ohm_m2": 22.9, "lowest_plasma_frequency_eV": 1.64, "highest_plasma_frequency_eV": 3.46, "resistivity_times_mean_free_path_along_best_axis_1e-16_ohm_m2": 14.4, "resistivity_times_mean_free_path_along_worst_axis_1e-16_ohm_m2": 58.1, "spin_polarisation_of_current_percent": 20}, "ground_state": {"method": "r²SCAN", "program": "dft", "energy_above_hull_meV_per_atom": 53, "magnetic_order": "ferromagnetic", "kind_of_order_is_decided_in_this_method": false}, "notes_on_the_results": {"notes": ["The plasma frequency is 3.46 eV along a, 2.65 along b and 1.64 along c, with a root mean square of 2.69.", "The resistivity times λ is 14.4 × 10⁻¹⁶ Ω m² along a, 22.6 along b and 58.1 along c, with a harmonic mean of 22.9.", "The mean plasma frequency is 2.09 eV for the majority spin and 1.70 eV for the minority spin, which add in squares. In these sums the two spins have 0.51 and 0.22 states per eV and atom, with root-mean-square velocities of 2.87 and 3.56 × 10⁵ m/s. With one relaxation time, the current's spin polarisation is 20%, in favour of the majority spin.", "The remaining notes are on the crystal's structure and ground state.", "The magnetic order is undecided, since a rougher run with opposed spins, which are slight within the atomic spheres, ended near or below parallel spins and wasn't followed up. DFT often gives a metal weak moments that the real one lacks, so this one's may not be real."]}, "run_times": {"this_property": ["r²SCAN single point with band energies, 5 runs (7 atoms, 512 k-points, spin-polarised): from 19 s (bands at 82 k-points) to 39 s (bands at 554 k-points) on 16 vCPUs (AMD EPYC), summing to 2.5 min.", "BoltzTraP2, band interpolation and Boltzmann transport, 3 runs (7 atoms): from 5 s (10 bands, 82 irreducible k-points) to 6 s (10 bands, 214 irreducible k-points) on 4 vCPUs (AMD EPYC), summing to 16 s.", "Together these used 41 vCPU-minutes."]}}